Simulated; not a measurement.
{"formula": "BiPO4", "space_group": "P2_1/c", "property": "point defect", "of": {"defect": "Cl on O's site", "site": ["O", "4e", 0.1814, 0.5067, 0.2393]}, "method": {"name": "HSE06 supercell at one k-point, with the atoms held where r²SCAN left them after a search in PBEsol, and corrected for its size", "program": "VASP 6.6.1, with our DFT code for the band gap and the permittivities, and pydefect 0.10.1 for the correction"}, "notes": ["Only the nearest neighbours are listed, so longer bonds may be left out.", "In such a compound of Bi, HSE06's gap may be too wide as well as too narrow, and the levels' depths err with it.", "The remaining notes are on the crystal's structure and ground state.", "With spin–orbit coupling a gap in r²SCAN is usually too narrow, so it needn't be nearer the real one than the gap without."], "caution": "Some of these results are doubtful; see the notes after them.", "values": {"host_band_gap_eV": 5.33, "stable_charges": null, "transition_levels": [{"charges": "+1/-1", "above_valence_band_eV": null, "below_conduction_band_eV": null}]}, "structure": {"cell": {"a": 6.486, "b": 6.966, "c": 8.172, "beta": 126.43}, "sites": [["Bi", "4e", 0.1979, 0.1429, 0.2858], ["P", "4e", 0.315, 0.6623, 0.2018], ["O", "4e", 0.1418, 0.6577, 0.6233], ["O", "4e", 0.1814, 0.5067, 0.2393], ["O", "4e", 0.3542, 0.6014, 0.0376], ["O", "4e", 0.4072, 0.2042, 0.1155]], "relaxed_in": "r²SCAN", "starting_structure": "a calculated one from the Materials Project"}, "ground_state": {"method": "r²SCAN", "program": "our DFT code", "energy_above_hull_meV_per_atom": 0, "magnetic_order": "none"}, "notes_on_the_results": {"notes": ["Charges from +1 to −1 were calculated, in a supercell of 72 atoms whose images lie 9.5 Å apart. There, at one mean-value k-point, away from Γ, VASP relaxed 13 defect structures with PBEsol, and then, with r²SCAN, the best at each charge that the defect held. A relaxation stops, often at its first step in the second functional, once it is predicted to gain under 4 meV more in the first or 8 meV in the second, and that gain is counted. One that runs out of steps may have up to 50 meV left. The size correction (after Kumagai and Oba) uses a static permittivity of 21 to 72 by axis. Of three sites it is on the one that is lowest at a charge of +1, by 0.01 and 0.45 eV in PBEsol. Its other charges were started only there, and on another site its levels may differ. Of the four sites that O has, only three were calculated.", "VASP then ran HSE06 on four of the defect's structures and on the perfect cell, with the atoms held. Those are the states that were stable in r²SCAN or might become so, and the hybrid hasn't tested any other charge. The valence-band top is the perfect cell's highest level, moved by r²SCAN's step from its k-point to the true top, and the gap of 5.3 eV is HSE06's by our DFT code. These values leave out spin–orbit coupling, which narrows the ground state's gap by 0.70 eV.", "The study in r²SCAN has these doubts. At a charge of −1, but for the move of the conduction-band bottom to HSE06's, electrons are bound hardly more deeply than in the perfect crystal, if at all, and may lie on the host. So that charge isn't counted. Whether a charge more negative than +1 is stable isn't known, since that turns on an energy that this method can't give. The hybrid ran only on its structures, so a level beside a charge of −1 isn't settled here either.", "As the Fermi level rises through the gap, the defect's charge seems to go from +1 to −1. (+1/−1) isn't settled, and came out 4.54 eV above the valence-band top and 0.79 eV below the conduction-band bottom. It takes more than one electron at once (negative U), and there the charge 0 lies 0.51 eV higher.", "Counting from the valence-band top, the study from r²SCAN's energies, in the same gap, has (+1/−1) at 4.47 eV. Not all of that study's levels are settled.", "At a charge of +1, it has 1 P at 2.01 Å and 1 Bi at 2.84 Å, where O had 1 P at 1.53 Å and 1 Bi at 2.56 Å, and lies 0.5 Å off the site. At a charge of −1, it has 2 Bi at 2.59 to 2.63 Å, 7 O at 2.76 to 3.14 Å and 1 P at 2.99 Å, where O had 1 P at 1.53 Å, 7 O at 2.48 to 3.12 Å and 2 Bi at 2.53 to 2.56 Å, and lies 0.3 Å off the site, and one P atom has moved 1.3 Å away from the defect's site.", "The remaining notes are on the crystal's structure and ground state.", "Without spin–orbit coupling, a wide gap in r²SCAN of an oxide of Bi is typically within about 10% of the measured edge of absorption."], "on_the_method": {"known_error": "Twenty donors' levels were 0.13 eV from measured ones on average, but the eight deeper than 0.1 eV were 0.3 off and the worst 1.2."}}, "run_times": {"this_property": ["Our DFT code, r²SCAN single point (24 atoms, 36 k-points): 11 s on 4 vCPUs (AMD EPYC).", "Our DFT code, HSE06 single point with band energies (24 atoms, 3×3×3 k-mesh, bands at 4 k-points): 81 s on 16 vCPUs (Intel Xeon).", "Our DFT code, r²SCAN single point with band energies (24 atoms, 72 k-points, bands at 4 k-points): 9 s on 16 vCPUs (Intel Xeon).", "Our DFT code, r²SCAN DFPT Γ-point phonons, permittivity and Born charges with their ground state (24 atoms, 36 k-points, further k-points of its own for the field's response): 58 s on 16 vCPUs (AMD EPYC).", "pydefect, finite-size charge corrections, 21 runs: 2 to 7 s each on 4 vCPUs, summing to 64 s.", "Its runs, timed or not, include those on the perfect crystal, and the semilocal search for the defect's structures."]}}